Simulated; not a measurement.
{"material": "amorphous Al₀.₉Si₀.₁O₁.₅₅ on GaN", "family": "amorphous insulators on GaN and silicon carbide", "design": {"channel": "GaN", "host": "Al", "guest": "Si", "share": 0.1, "nitrogen": 0}, "what": "one cell of amorphous Al₀.₉Si₀.₁O₁.₅₅", "formula": "Al44O76Si5", "method": "Quenched from the melt with the learned potential PET-MAD, which also gave the vibrations, and relaxed with its cell in r²SCAN (our DFT code). The gap with vibrations is from one snapshot, so its difference from the gap at rest is noisy. A gap is at Γ. It passes over one filled level for every 20 anions, and up to as many empty ones that are spread over fewer than ten atoms. Our DFT code is version 0.2.0, and VASP is version 6.6.1, in our patched build r10. PET-MAD gives forces in two ways, as the gradient of its energy and by a quicker direct prediction, which needn't agree with it. This cell was quenched with the gradient, and the glasses in the method's own check against measurements with the direct forces. The optical permittivity is from r²SCAN in VASP.", "check_against_measurements": {"summary": "Barriers for holes were compared with 18 photoemission values from three groups, mostly of simple oxides on GaN. A change of insulator within one group's values was 0.63 eV off, against 1.03 eV for predicting no change, but among the metal oxides alone it was hardly better than predicting no change. Barriers for electrons failed the same check (1.6 eV off, no better than no change), and oxynitrides, the interface's own dipole and the other properties are unchecked.", "properties": {"barrier for holes": {"bar": "missed, with an error in a change of 0.63 eV, where 0.5 was allowed and predicting no change gives 1.03", "least_change_taken_as_resolved": "0.65 eV"}}, "failed": {"barrier for electrons": "an error in a change of 1.63 eV, against a bar of 0.50 and 1.60 for predicting no change"}}, "known_limit": "Against 12 measured cases on GaN and SiC, ten of this method's conduction edges were within about 0.8 eV, as often high as low. MgO's was about 3 eV too low, and that of an oxide of Al and Ti 1.5 eV too high. So a change in the barrier for electrons between insulators was no better than predicting none.", "caveats": ["By our own rule, a cell is partly crystallised if its cations' strongest Bragg peak is over half a perfect crystal's. Glassy ones have 0.15 to 0.4 of it, and some lie between.", "The hybrid's gaps of these glasses can miss those of real films by about 2 eV either way. Silica's is 9.9 eV against a measured 8.9 (Afanas'ev and Stesmans, 2000), and MgO's barriers on GaN are 2.3 eV for holes and 0.1 for electrons, against a measured 1.2 and 2.8 (Supardan and colleagues, 2019)."], "quench_ps": 14.1, "partly_crystallised": false, "density_g_cm3": 2.892, "optical_permittivity_zz": 2.617, "gap_ev": {"r2scan": 4.206, "hse06": 5.274, "dielectric_dependent_pbe0": 7.341, "dielectric_dependent_pbe0_with_vibrations": 7.022}, "cations": {"Al": {"anions_around": 4.523, "median_bond_angstrom": 1.807}, "Si": {"anions_around": 4.0, "median_bond_angstrom": 1.626}}, "largest_force_left_ev_angstrom": 0.039, "structure_from_learned_potential": {"lattice_angstrom": [[11.378, 0.0, 0.0], [0.0, 11.378, 0.0], [0.0, 0.0, 11.378]], "sites_fractional": [["O", 0.4646, 0.0096, 0.076], ["O", 0.8293, 0.1363, 0.5855], ["O", 0.9251, 0.5872, 0.3831], ["O", 0.6083, 0.6155, 0.7903], ["Al", 0.2491, 0.2693, 0.5432], ["Si", 0.011, 0.3567, 0.5096], ["Al", 0.0201, 0.9305, 0.3359], ["Al", 0.0523, 0.5093, 0.0452], ["O", 0.3249, 0.8471, 0.0922], ["O", 0.5299, 0.752, 0.088], ["Al", 0.1864, 0.3773, 0.8546], ["Al", 0.3995, 0.3949, 0.6828], ["Si", 0.5481, 0.9035, 0.5505], ["O", 0.8054, 0.6863, 0.6044], ["O", 0.9915, 0.0287, 0.4478], ["O", 0.0324, 0.8183, 0.8342], ["O", 0.2382, 0.639, 0.5059], ["Al", 0.8512, 0.5691, 0.5207], ["Al", 0.3417, 0.5399, 0.4375], ["Al", 0.0559, 0.0203, 0.077], ["O", 0.1654, 0.404, 0.0089], ["Al", 0.8019, 0.5775, 0.2876], ["Al", 0.3114, 0.1766, 0.811], ["Al", 0.7684, 0.4334, 0.0558], ["O", 0.5151, 0.3646, 0.3557], ["Al", 0.0817, 0.8034, 0.9968], ["Al", 0.3041, 0.9949, 0.0212], ["Al", 0.8952, 0.4224, 0.8334], ["O", 0.735, 0.4368, 0.806], ["O", 0.7871, 0.2837, 0.0042], ["O", 0.3502, 0.2379, 0.6722], ["O", 0.8165, 0.039, 0.8721], ["O", 0.2369, 0.8836, 0.3781], ["Al", 0.2218, 0.1328, 0.2588], ["O", 0.5145, 0.5321, 0.1868], ["Si", 0.3991, 0.742, 0.0208], ["O", 0.62, 0.025, 0.5513], ["O", 0.3667, 0.0463, 0.8753], ["Al", 0.4802, 0.3343, 0.9716], ["Si", 0.6055, 0.4713, 0.7626], ["O", 0.6082, 0.3736, 0.0622], ["O", 0.7108, 0.5409, 0.4436], ["O", 0.5607, 0.194, 0.9464], ["Al", 0.4932, 0.7262, 0.7592], ["Al", 0.7595, 0.8056, 0.6813], ["Al", 0.4963, 0.0746, 0.2173], ["Al", 0.024, 0.6632, 0.2724], ["O", 0.491, 0.5727, 0.4475], ["Al", 0.0402, 0.2275, 0.7461], ["O", 0.0234, 0.0667, 0.722], ["O", 0.3879, 0.6542, 0.6838], ["O", 0.0013, 0.1464, 0.0241], ["O", 0.1851, 0.2812, 0.2218], ["O", 0.9593, 0.8906, 0.0498], ["O", 0.348, 0.6981, 0.2801], ["O", 0.7579, 0.0909, 0.1024], ["O", 0.6104, 0.9414, 0.934], ["O", 0.9451, 0.2598, 0.427], ["Al", 0.866, 0.8215, 0.1513], ["O", 0.7392, 0.8433, 0.0726], ["Al", 0.5901, 0.425, 0.4725], ["Al", 0.3675, 0.5728, 0.1938], ["Al", 0.0238, 0.6627, 0.8159], ["O", 0.168, 0.217, 0.8253], ["O", 0.397, 0.3495, 0.1123], ["O", 0.3659, 0.0564, 0.2936], ["O", 0.7639, 0.7823, 0.8389], ["Al", 0.6203, 0.6275, 0.1337], ["O", 0.6793, 0.6798, 0.2685], ["O", 0.0457, 0.78, 0.3821], ["O", 0.2433, 0.1469, 0.442], ["O", 0.8901, 0.5861, 0.8156], ["O", 0.7756, 0.1126, 0.3779], ["O", 0.894, 0.6781, 0.1872], ["Al", 0.2588, 0.2877, 0.0735], ["O", 0.4985, 0.4077, 0.8328], ["O", 0.9157, 0.4553, 0.9939], ["O", 0.1134, 0.4087, 0.4286], ["Al", 0.2549, 0.8065, 0.2348], ["Al", 0.3187, 0.0049, 0.4374], ["O", 0.1612, 0.9428, 0.9902], ["O", 0.4242, 0.7788, 0.8882], ["Al", 0.1675, 0.7791, 0.4861], ["O", 0.0414, 0.3899, 0.7981], ["O", 0.1308, 0.8657, 0.6021], ["O", 0.3279, 0.4095, 0.5357], ["O", 0.0756, 0.5242, 0.2017], ["O", 0.3369, 0.286, 0.9199], ["Al", 0.2486, 0.5978, 0.6669], ["Al", 0.7625, 0.9076, 0.9297], ["O", 0.1078, 0.6278, 0.7007], ["Al", 0.6643, 0.2161, 0.0695], ["Al", 0.5256, 0.3695, 0.2071], ["Al", 0.5114, 0.0536, 0.9303], ["Al", 0.7508, 0.6288, 0.8683], ["O", 0.339, 0.6186, 0.0479], ["O", 0.5452, 0.4488, 0.6345], ["O", 0.7097, 0.5847, 0.0117], ["Al", 0.5931, 0.8968, 0.0921], ["Al", 0.6045, 0.6656, 0.4077], ["O", 0.658, 0.2964, 0.5242], ["O", 0.2737, 0.4594, 0.7529], ["Al", 0.8708, 0.1663, 0.9547], ["O", 0.6108, 0.9675, 0.236], ["O", 0.7661, 0.4583, 0.2053], ["O", 0.8744, 0.9258, 0.2654], ["O", 0.0955, 0.2765, 0.6011], ["O", 0.5704, 0.2045, 0.1967], ["Al", 0.7564, 0.0305, 0.2448], ["Al", 0.867, 0.0731, 0.726], ["O", 0.9214, 0.4421, 0.576], ["O", 0.4118, 0.942, 0.5388], ["O", 0.2611, 0.1269, 0.0959], ["Al", 0.6855, 0.1542, 0.5129], ["O", 0.8913, 0.2304, 0.801], ["O", 0.1174, 0.7659, 0.171], ["Al", 0.0296, 0.9095, 0.704], ["Al", 0.1561, 0.4186, 0.2843], ["Si", 0.8986, 0.1305, 0.4577], ["O", 0.2939, 0.484, 0.298], ["O", 0.0748, 0.646, 0.9673], ["O", 0.8648, 0.919, 0.6743], ["O", 0.5886, 0.8338, 0.6784], ["O", 0.1038, 0.0227, 0.2319], ["O", 0.5931, 0.8089, 0.4565]]}, "structure_after_r2scan": {"lattice_angstrom": [[11.752, 0.031, -0.037], [0.031, 11.07, 0.07], [-0.037, 0.07, 11.228]], "sites_fractional": [["O", 0.4645, 0.0013, 0.0759], ["O", 0.8252, 0.1412, 0.5859], ["O", 0.9231, 0.5863, 0.3854], ["O", 0.6031, 0.6192, 0.7832], ["Al", 0.2412, 0.2826, 0.537], ["Si", 0.0139, 0.3547, 0.5162], ["Al", 0.0095, 0.9368, 0.3338], ["Al", 0.0512, 0.4998, 0.0501], ["O", 0.3294, 0.836, 0.0955], ["O", 0.5355, 0.7439, 0.0843], ["Al", 0.1881, 0.3805, 0.8582], ["Al", 0.395, 0.4005, 0.6808], ["Si", 0.548, 0.9117, 0.5477], ["O", 0.8005, 0.6842, 0.6042], ["O", 0.9809, 0.0314, 0.4491], ["O", 0.0298, 0.8152, 0.8366], ["O", 0.2363, 0.6469, 0.5009], ["Al", 0.8475, 0.565, 0.5217], ["Al", 0.3469, 0.5623, 0.4256], ["Al", 0.0613, 0.0206, 0.0772], ["O", 0.1679, 0.4019, 0.0143], ["Al", 0.8027, 0.5843, 0.2889], ["Al", 0.3095, 0.1776, 0.8112], ["Al", 0.7721, 0.4364, 0.0523], ["O", 0.5201, 0.348, 0.3642], ["Al", 0.0844, 0.7963, 0.0011], ["Al", 0.3048, 0.9872, 0.0225], ["Al", 0.8987, 0.4139, 0.8342], ["O", 0.7312, 0.4464, 0.7995], ["O", 0.775, 0.2886, 0.9923], ["O", 0.3432, 0.2417, 0.6704], ["O", 0.8109, 0.0425, 0.8721], ["O", 0.2459, 0.8763, 0.3783], ["Al", 0.2237, 0.1277, 0.2642], ["O", 0.5213, 0.529, 0.2], ["Si", 0.4072, 0.7357, 0.0195], ["O", 0.6142, 0.0387, 0.5436], ["O", 0.3633, 0.0423, 0.8752], ["Al", 0.4754, 0.3391, 0.9734], ["Si", 0.6002, 0.4715, 0.7596], ["O", 0.6013, 0.3753, 0.0632], ["O", 0.7118, 0.5469, 0.4382], ["O", 0.5527, 0.1937, 0.9436], ["Al", 0.4905, 0.7293, 0.7535], ["Al", 0.7583, 0.8095, 0.6755], ["Al", 0.4955, 0.0663, 0.2184], ["Al", 0.0244, 0.6615, 0.2733], ["O", 0.4974, 0.5753, 0.4446], ["Al", 0.0428, 0.2274, 0.7586], ["O", 0.0169, 0.068, 0.7325], ["O", 0.3859, 0.6563, 0.679], ["O", 0.9952, 0.1463, 0.0259], ["O", 0.1868, 0.2773, 0.2223], ["O", 0.9706, 0.8876, 0.0593], ["O", 0.352, 0.6774, 0.2833], ["O", 0.7598, 0.1007, 0.1008], ["O", 0.6073, 0.9415, 0.9296], ["O", 0.9436, 0.2671, 0.4267], ["Al", 0.8652, 0.8244, 0.1471], ["O", 0.7432, 0.8485, 0.0661], ["Al", 0.5894, 0.4302, 0.4727], ["Al", 0.3737, 0.5465, 0.1865], ["Al", 0.0252, 0.6558, 0.8143], ["O", 0.1705, 0.2147, 0.8335], ["O", 0.3944, 0.3625, 0.1189], ["O", 0.3702, 0.0542, 0.2973], ["O", 0.761, 0.7789, 0.8316], ["Al", 0.6282, 0.6138, 0.1337], ["O", 0.684, 0.6896, 0.262], ["O", 0.0441, 0.7856, 0.38], ["O", 0.242, 0.1473, 0.4408], ["O", 0.8935, 0.5809, 0.8141], ["O", 0.773, 0.1226, 0.3748], ["O", 0.8974, 0.6786, 0.1868], ["Al", 0.2627, 0.2866, 0.0774], ["O", 0.4955, 0.4127, 0.834], ["O", 0.9177, 0.4467, 0.0004], ["O", 0.1237, 0.395, 0.438], ["Al", 0.26, 0.7907, 0.2377], ["Al", 0.3203, 0.003, 0.4408], ["O", 0.1645, 0.9378, 0.9942], ["O", 0.4261, 0.7816, 0.8858], ["Al", 0.1617, 0.7862, 0.4861], ["O", 0.0461, 0.3935, 0.8065], ["O", 0.1259, 0.8765, 0.6012], ["O", 0.325, 0.4251, 0.5366], ["O", 0.071, 0.5151, 0.2093], ["O", 0.3376, 0.2861, 0.9254], ["Al", 0.2494, 0.5986, 0.6616], ["Al", 0.7519, 0.9063, 0.9186], ["O", 0.1134, 0.6311, 0.6995], ["Al", 0.6566, 0.2191, 0.0619], ["Al", 0.5285, 0.3627, 0.2133], ["Al", 0.504, 0.0499, 0.9281], ["Al", 0.7505, 0.6187, 0.8525], ["O", 0.3529, 0.6061, 0.0417], ["O", 0.5394, 0.4431, 0.6325], ["O", 0.7122, 0.5836, 0.0031], ["Al", 0.5971, 0.8905, 0.0894], ["Al", 0.6065, 0.6715, 0.3998], ["O", 0.6802, 0.3161, 0.5274], ["O", 0.2741, 0.4623, 0.7575], ["Al", 0.8618, 0.1626, 0.9685], ["O", 0.6154, 0.9654, 0.232], ["O", 0.7549, 0.4693, 0.201], ["O", 0.8688, 0.9296, 0.264], ["O", 0.0936, 0.2713, 0.6091], ["O", 0.5673, 0.1991, 0.1922], ["Al", 0.7531, 0.0346, 0.2437], ["Al", 0.8666, 0.0793, 0.728], ["O", 0.9285, 0.4442, 0.5821], ["O", 0.4141, 0.9447, 0.5449], ["O", 0.2645, 0.1216, 0.0994], ["Al", 0.6863, 0.168, 0.5098], ["O", 0.894, 0.2407, 0.8044], ["O", 0.1275, 0.7504, 0.173], ["Al", 0.0251, 0.9098, 0.7059], ["Al", 0.1602, 0.4143, 0.2898], ["Si", 0.8919, 0.1368, 0.4573], ["O", 0.2954, 0.4728, 0.3012], ["O", 0.0747, 0.6369, 0.9682], ["O", 0.8644, 0.9214, 0.6736], ["O", 0.5899, 0.8395, 0.675], ["O", 0.1024, 0.0229, 0.2354], ["O", 0.5906, 0.8178, 0.4496]]}, "run_times": ["r²SCAN and HSE06 on the channel's crystal in our DFT code (4 atoms): 11 s on 16 vCPUs (Intel Xeon).", "melt and quench of the insulator on the channel with PET-MAD, 10 runs (307 atoms): 721 to 2,432 s each on 16 vCPUs (AMD EPYC, Intel Xeon).", "r²SCAN relaxation of the stack in our DFT code, 10 runs (397 atoms): 259 to 775 s each on 16 vCPUs (AMD EPYC, Intel Xeon).", "melt, quench and vibrations of the glass with PET-MAD, on its energy's gradient, 6 runs (125 atoms): 4,463 to 4,611 s each on 4 vCPUs (AMD EPYC).", "r²SCAN relaxation of the glass in our DFT code, 6 runs (125 atoms): 143 to 1,448 s each on 16 vCPUs (AMD EPYC, Intel Xeon).", "levels of the glass in our DFT code, once with HSE06 and twice with dielectric-dependent PBE0, 6 runs (125 atoms): 157 to 767 s each on 16 vCPUs (AMD EPYC, Intel Xeon)."]}